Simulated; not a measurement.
{"formula": "Sb2Se3", "space_group": "Pnma", "property": "orbital make-up of the electronic states", "method": {"name": "r²SCAN+rVV10, with Löwdin's projections of the states", "program": "our DFT code", "known_error": "In our tests on 61 crystals, our DFT code and VASP agreed within 0.05 eV on a centre and 1 point on a share nine times in ten, but another choice of orbitals often changes a share by 10 to 60% of itself, and typically moves a centre by 0.1 eV, or by 0.3 for an early metal's d and 0.7 for a metal's p."}, "notes": ["Our DFT code projects the states on free atoms' orbitals, made orthogonal by Löwdin's method, and our own script averages over energy, so counts and shares are approximate.", "A shell's centre is the mean energy of the middle 80% of its filled states, over all its element's atoms, and its marks are the means around their 10% and 90% points. Its count includes its share of the bonds, so a formally empty shell has one too.", "Energies are from the valence-band top, and states are counted down to −17 eV. A shell may have gaps between its marks, so its centre is a mean and needn't be a level. Weight in a distant band can pull a mark far out, and the centre too.", "The shares of the highest filled and the lowest empty state are means over any states that are degenerate with them. Those within 0.3 eV can differ, since a flatter band nearby can outweigh that state.", "The rest of the states lies in shells that aren't named, such as most elements' outer s, or in no orbital, as between the atoms.", "These states are calculated without spin–orbit coupling, which would split Sb 5p and Se 4p.", "The remaining notes are on the crystal's structure and ground state.", "Without spin–orbit coupling, a narrow gap in r²SCAN+rVV10 of a compound of Sb, Te, Hg or Tl can be too wide as well as too narrow."], "structure": {"cell": {"a": 12.01, "b": 3.989, "c": 11.599}, "sites": [["Sb", "4c", 0.0302, 0.25, 0.1708], ["Sb", "4c", 0.3551, 0.25, 0.9615], ["Se", "4c", 0.053, 0.25, 0.6287], ["Se", "4c", 0.2105, 0.25, 0.306], ["Se", "4c", 0.372, 0.25, 0.5541]], "relaxed_in": "r²SCAN+rVV10", "starting_structure": "a measured one from the Crystallography Open Database"}, "values": {"filled_shells": {"Sb 5s": {"electrons_per_atom": 1.9, "centre_eV": -8.33, "lower_mark_eV": -12.6, "upper_mark_eV": -1.5}, "Sb 5p": {"electrons_per_atom": 2.5, "centre_eV": null, "lower_mark_eV": null, "upper_mark_eV": -1.6}, "Se 4p": {"electrons_per_atom": 4.5, "centre_eV": -2.49, "lower_mark_eV": -5.9, "upper_mark_eV": -0.6}}, "shares_within_0.3_eV_of_the_valence_band_top_percent": {"Se 4p": 77, "Sb 5s": 13, "Sb 5p": 7, "the rest": 2}, "shares_within_0.3_eV_of_the_conduction_band_bottom_percent": {"Sb 5p": 60, "Se 4p": 22, "Sb 5s": 3, "the rest": 14}, "shares_of_the_highest_filled_state_percent": {"Se 4p": 78, "Sb 5s": 14, "Sb 5p": 5, "the rest": 3}, "shares_of_the_lowest_empty_state_percent": {"Sb 5p": 57, "Se 4p": 20, "Sb 5s": 5, "the rest": 18}}, "ground_state": {"method": "r²SCAN+rVV10", "program": "our DFT code", "energy_above_hull_meV_per_atom": 0, "magnetic_order": "none"}, "notes_on_the_results": {"notes": ["Part of Sb 5p lies far down, among the s bands, which pull its lower mark down to −10.8 eV, and can pull its centre too, which comes out at −3.91 eV, so neither is given as a value."]}, "run_times": {"this_property": ["Our DFT code, r²SCAN+rVV10 single point with density of states (20 atoms, 63 k-points, 350-point k-mesh for the density of states): 51 s on 16 vCPUs (AMD EPYC)."]}}